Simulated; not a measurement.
{"formula": "GaAlAsP", "space_group": "R3m", "property": "spin–orbit splittings at the band edges", "method": {"name": "r²SCAN with spin–orbit coupling", "program": "dft", "known_error": "In our tests on 11 semiconductors with no atom heavier than tellurium, r²SCAN's split-off energies were typically 5% under the measured ones (in Carrier and Wei, arXiv:cond-mat/0403409), while its gaps are usually too narrow, and its spin splittings have had only one test against measurement (Sakano et al., arXiv:1205.3005)."}, "notes": ["The bands, and so the gap, were made self-consistent with spin–orbit coupling, with no atom moved.", "The remaining notes are on the crystal's structure and ground state.", "The gap in r²SCAN is typically 20 to 30% too narrow, by our tests."], "values": {"r²SCAN_gap_without_the_coupling_eV": 1.69, "r²SCAN_gap_with_the_coupling_eV": 1.61, "valence_top_at": "Γ", "conduction_bottom_at": "Γ", "valence_split_off_energy_eV": 0.21, "valence_spin_splitting_meV": 0, "valence_spin_splitting_coefficient_α_eV_Å": "under 0.05", "conduction_spin_splitting_meV": 0, "conduction_spin_splitting_coefficient_α_eV_Å": "under 0.05"}, "structure": {"cell": {"a": 3.937, "c": 19.294}, "sites": [["Ga", "3a", 0, 0, 0], ["Al", "3a", 0, 0, 0.4957], ["As", "3a", 0, 0, 0.8729], ["P", "3a", 0, 0, 0.3728]], "relaxed_in": "r²SCAN", "starting_structure": "a calculated one from the Alexandria database"}, "ground_state": {"method": "r²SCAN", "program": "dft", "energy_above_hull_meV_per_atom": 32, "magnetic_order": "none"}, "notes_on_the_results": {"notes": ["Without the coupling, the valence edge at Γ has three levels within 65 meV. With it, the second pair of levels there lies 51 meV lower than the first, and the third 239 meV lower. That fits one threefold level which the crystal field has split, with a split-off energy of 207 meV, though the levels' orbitals weren't examined.", "Without the coupling, the conduction edge isn't a threefold level that lies clear of the other bands, so it gets no split-off energy.", "Spins at the valence edge: the band's two branches lie within 1 meV of each other. Near Γ they have no splitting that is linear in k, or one with a coefficient under 0.05 eV Å.", "Spins at the conduction edge: the band's two branches lie within 1 meV of each other. Near Γ they have no splitting that is linear in k, or one with a coefficient under 0.05 eV Å."]}, "run_times": {"this_property": ["r²SCAN+SOC single point with band energies (4 atoms, 108 k-points, with a search for the band edges): 12 s on 16 vCPUs (AMD EPYC)."]}}